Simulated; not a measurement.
{"formula": "CrPSe4", "space_group": "P-1", "property": "Bader charges", "method": {"name": "r²SCAN+rVV10, with Bader's analysis of the density", "program": "our DFT code", "known_error": "In our tests on over 100 crystals, our DFT code's and VASP's mean charges of an element differed by 0.01 e in the median, and by about 0.3 e at most, in perchlorates, where our DFT code's match a calculation with all the electrons."}, "notes": ["Sites are numbered by element in the order of the structure's list, and are given only where an element's atoms differ by 0.05 e or more.", "A Bader charge is not an oxidation state: in a salt it's usually smaller, and in an alloy it also counts how the atoms share the space.", "Our own script averages the atoms' charges, and gives any maximum of the density on a bond between two like atoms of a non-metal or metalloid to those atoms.", "The remaining notes are on the crystal's structure and ground state.", "Without a U, the gap in r²SCAN+rVV10 of a compound with moments on an open d shell can be several times too narrow.", "r²SCAN+rVV10 can choose the wrong magnetic order, or give one to a crystal that really has none."], "caution": "The crystal's structure or ground state is in some doubt; see the notes after the results.", "values": {"mean_charges_e": {"Cr": 1.25, "P": 0.52, "Se": -0.44}, "charges_of_unlike_sites_e": {"Se1": -0.4, "Se2": -0.49, "Se3": -0.39, "Se4": -0.48}, "mean_basin_volumes_Å3": {"Cr": 11.4, "P": 14.8, "Se": 31.0}}, "structure": {"cell": {"a": 6.192, "b": 6.89, "c": 7.175, "alpha": 86, "beta": 80.29, "gamma": 90.4}, "sites": [["Cr", "2i", 0.2252, 0.3818, 0.1207], ["P", "2i", 0.2956, 0.7202, 0.7795], ["Se", "2i", 0.0574, 0.7393, 0.5904], ["Se", "2i", 0.0705, 0.7279, 0.0613], ["Se", "2i", 0.4212, 0.0869, 0.2505], ["Se", "2i", 0.4576, 0.4286, 0.7814]], "relaxed_in": "r²SCAN+rVV10", "starting_structure": "a calculated one from the Alexandria database"}, "ground_state": {"method": "r²SCAN+rVV10", "program": "our DFT code", "energy_above_hull_meV_per_atom": 51, "magnetic_order": "antiferromagnetic", "kind_of_order_is_decided_in_this_method": false}, "notes_on_the_results": {"notes": ["The remaining notes are on the crystal's structure and ground state.", "The crystal lies 51 meV per atom above another structure of this formula, one built by analogy in space group C2/m.", "The magnetic order is undecided, since the lowest states are too close to rank with confidence.", "The gap depends on the order: in r²SCAN+rVV10 and on the same k-points, another state, with a net moment of 3.0 μB per formula unit, has a gap that is 0.13 eV narrower."]}, "run_times": {"this_property": ["Our DFT code, r²SCAN+rVV10 single point with Bader charges (24 atoms, 72 k-points, spin-polarised): 89 s on 16 vCPUs (AMD EPYC)."]}}